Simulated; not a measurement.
{"material": "amorphous Ge₁₈Te₄₇S₃₅", "family": "selector and phase-change alloys", "design": {"base": "Te", "second": "Ge", "second_percent": 18, "third": "S", "third_percent": 35, "fourth": null, "fourth_percent": 0}, "nominal_atomic_percent": {"Ge": 18.0, "S": 35.0, "Te": 47.0}, "method": "One cell of this glass, which learned potentials quenched from the melt and DFT then relaxed. One cell's values scatter about the glass's. The melts were cooled under a load, which was chosen to bring six trial glasses near their measured densities. So fast a quench leaves more disorder than a real glass has, and the composition may really crystallise or unmix. VASP then calculated the cells in r²SCAN+rVV10 at one k-point, without spin. A cell counts as relaxed if no force is over 0.15 eV/Å. A learned potential proposes how the ions follow a strain or a field, and directions in which it slides are pinned. That can leave one cell's modulus a fifth too high. The moduli are Voigt's averages, an upper bound. Neighbours are counted within 0.4 Å of the sum of their covalent radii but not across four-membered rings, and their means are over the atoms. The mean bond length averages each kind of bond's median. The formation energy is from the elements' crystals and molecules, whose runs had their own cutoff and k-meshes, with no correction. The electrons' responses are plain r²SCAN's. The spectrum is of independent electrons on a finer mesh, with the empty bands raised by HSE06's shift. Tauc's line is fitted where α is 100,000 to 400,000 per cm. The index is at 1550 nm, from that spectrum alone. The index leaves out the defects' absorption, below the Tauc gap or under 0.25 eV in r²SCAN. A nearly gapless cell's index can be a fifth from the others'.", "check_against_measurements": {"summary": "Against measurements on chalcogenide films and glasses, this method's mean error, and its root-mean-square error in a change, were: density 3% low and 4% (32 cases, and 1 with no value); Young's modulus 14% low and 20% (32 cases); index 7% high and 11% (18 cases); dielectric constant κ 4% high and 24% (8 cases, and 2 with no value); Tauc gap 22% low and 29% (27 cases). Over amorphous materials of all sorts, they were 1% high and 2% for 50 bond lengths, and 1% high and 13% for 53 coordination numbers. Between like materials the Tauc gap did no better than predicting no change. There were too few cases to judge dielectric constant κ. No formation energy or thermal conductivity was compared.", "properties": {"density": {"bar": "met", "least_change_taken_as_resolved": "10%"}, "Young's modulus": {"bar": "missed, with an error in a change of 20%, against a bar of 13% and 44% for predicting no change", "least_change_taken_as_resolved": "22%"}, "refractive index": {"bar": "missed, with an error in a change of 11%, against a bar of 3.5% and 22% for predicting no change", "least_change_taken_as_resolved": "13%"}, "mean bond length": {"bar": "missed, with an error in a change of 2.7% among films, against a bar of 2% and 22% for predicting no change", "least_change_taken_as_resolved": "4%"}, "mean coordination number": {"bar": "missed, with an error in a change of 13% (15% among films), against a bar of 10% and 69% for predicting no change", "least_change_taken_as_resolved": "17%"}}, "failed": {"Tauc gap, between like materials": "an error in a change of 29%, against a bar of 9% and 24% for predicting no change"}}, "caution": "Some of these results are doubtful; see the notes after them.", "atoms_in_the_cell": {"Ge": 18, "S": 35, "Te": 47}, "density_g_per_cm3": 4.507, "youngs_modulus_gpa": 21.663, "mean_coordination": 2.38, "mean_bond_length_angstrom": 2.471, "formation_energy_ev_per_atom": -0.075, "refractive_index": 3.53, "tauc_gap_ev": 0.689, "bulk_modulus_gpa": 15.16, "shear_modulus_gpa": 8.584, "hse06_gap_between_levels_at_gamma_ev": 0.344, "failures": ["It gave no response to a field. Its gap in r²SCAN is under 0.25 eV, which is too narrow for a finite field."], "structure_from_the_learned_potential": {"cubic_cell_side_angstrom": 14.549, "positions_angstrom": {"Ge": [[12.671, 8.489, 9.131], [9.219, 6.118, 6.715], [3.701, 1.667, 4.429], [5.107, 7.497, 12.167], [3.381, 3.261, 11.391], [9.086, 3.946, 9.447], [3.318, 0.05, 1.89], [12.61, 8.659, 12.037], [2.249, 6.277, 10.451], [0.472, 3.537, 9.502], [12.509, 7.352, 6.43], [5.073, 1.348, 13.789], [8.001, 6.986, 10.17], [5.626, 7.665, 1.144], [9.035, 8.288, 1.074], [12.56, 7.884, 0.3], [10.261, 2.583, 11.791], [4.694, 4.717, 14.209]], "S": [[8.804, 7.822, 8.034], [8.722, 9.946, 2.582], [10.04, 4.166, 7.434], [3.92, 4.88, 9.964], [12.449, 9.503, 7.175], [2.963, 0.852, 14.389], [3.684, 12.235, 4.488], [10.318, 4.739, 11.15], [7.574, 6.608, 1.447], [12.439, 6.646, 13.009], [5.219, 2.035, 11.639], [1.87, 7.35, 8.538], [7.14, 4.926, 9.395], [0.358, 5.21, 10.991], [5.898, 8.161, 10.238], [14.318, 8.942, 10.596], [12.636, 9.914, 13.879], [1.835, 1.98, 10.461], [2.732, 4.13, 13.336], [14.519, 7.3, 1.205], [5.369, 8.965, 13.879], [10.77, 6.731, 5.186], [2.843, 7.557, 12.174], [9.107, 1.784, 10.039], [5.207, 8.963, 2.868], [1.86, 0.976, 3.316], [11.01, 8.967, 10.531], [5.836, 3.01, 0.535], [8.99, 2.23, 13.601], [12.62, 6.376, 8.432], [4.074, 6.071, 1.312], [3.986, 3.843, 4.344], [6.104, 5.588, 12.754], [5.178, 0.624, 3.035], [11.002, 7.451, 1.837]], "Te": [[9.428, 11.869, 8.911], [6.279, 13.608, 13.68], [9.109, 8.454, 13.038], [4.186, 13.537, 11.055], [7.925, 10.877, 12.561], [14.311, 9.855, 4.276], [10.014, 3.885, 0.572], [1.216, 4.329, 7.114], [14.287, 14.0, 0.626], [6.934, 6.215, 5.386], [6.579, 3.931, 3.798], [3.676, 9.243, 5.891], [9.399, 10.991, 6.03], [5.668, 12.683, 7.071], [6.549, 10.977, 2.188], [9.43, 3.058, 3.118], [12.534, 2.73, 4.632], [5.469, 2.796, 7.691], [14.257, 3.483, 0.628], [0.735, 13.165, 9.383], [12.892, 2.126, 9.18], [12.333, 12.548, 9.096], [1.716, 12.784, 5.851], [3.18, 11.982, 2.071], [0.263, 1.967, 6.134], [10.365, 0.477, 6.387], [13.614, 4.677, 3.07], [8.799, 13.352, 4.792], [1.757, 11.184, 13.257], [13.659, 13.128, 3.177], [10.478, 13.048, 0.549], [3.525, 0.873, 6.943], [14.465, 13.044, 12.101], [9.907, 12.567, 11.714], [3.886, 6.838, 7.197], [11.556, 11.44, 2.563], [12.316, 1.538, 0.655], [12.549, 13.367, 6.451], [6.674, 13.08, 9.607], [2.002, 10.873, 7.883], [0.979, 9.393, 1.844], [7.148, 1.903, 5.771], [7.968, 13.85, 1.458], [6.533, 10.151, 6.449], [0.223, 7.262, 5.19], [3.533, 10.86, 11.228], [12.686, 1.645, 11.934]]}}, "structure_relaxed_by_dft": {"cubic_cell_side_angstrom": 14.589, "positions_angstrom": {"Ge": [[12.649, 8.566, 9.085], [9.198, 6.222, 6.788], [3.636, 1.716, 4.464], [5.045, 7.438, 12.265], [3.384, 3.232, 11.557], [9.088, 3.954, 9.459], [3.307, 0.021, 1.971], [12.58, 8.688, 11.998], [2.197, 6.207, 10.532], [0.462, 3.465, 9.617], [12.503, 7.399, 6.388], [5.143, 1.305, 13.925], [7.957, 6.998, 10.235], [5.661, 7.645, 1.181], [9.093, 8.304, 1.058], [12.589, 7.883, 0.221], [10.264, 2.563, 11.805], [4.734, 4.666, 14.359]], "S": [[8.772, 7.895, 8.147], [8.729, 9.907, 2.595], [10.039, 4.252, 7.445], [3.892, 4.825, 10.074], [12.478, 9.564, 7.103], [3.021, 0.799, 14.479], [3.639, 12.127, 4.497], [10.375, 4.716, 11.135], [7.634, 6.612, 1.46], [12.365, 6.669, 12.956], [5.234, 2.0, 11.774], [1.813, 7.252, 8.601], [7.124, 4.914, 9.458], [0.299, 5.16, 11.098], [5.827, 8.092, 10.318], [14.305, 8.956, 10.567], [12.636, 9.926, 13.858], [1.833, 1.947, 10.634], [2.754, 4.099, 13.511], [0.015, 7.277, 0.994], [5.295, 8.932, 13.956], [10.682, 6.86, 5.203], [2.783, 7.517, 12.248], [9.087, 1.786, 10.041], [5.229, 8.955, 2.912], [1.802, 0.957, 3.349], [10.972, 9.002, 10.489], [5.906, 2.963, 0.637], [8.937, 2.248, 13.589], [12.616, 6.44, 8.397], [4.156, 6.015, 1.442], [3.927, 3.872, 4.373], [6.088, 5.546, 12.842], [5.135, 0.579, 3.158], [11.086, 7.474, 1.82]], "Te": [[9.406, 11.934, 8.839], [6.398, 13.626, 13.847], [9.018, 8.402, 13.035], [4.28, 13.508, 11.212], [7.862, 10.801, 12.468], [14.407, 9.782, 4.159], [10.026, 3.866, 0.533], [1.147, 4.308, 7.22], [14.38, 14.057, 0.696], [6.925, 6.323, 5.451], [6.644, 4.035, 3.862], [3.88, 9.296, 6.327], [9.522, 11.383, 5.694], [5.705, 12.952, 6.877], [6.544, 10.886, 2.147], [9.528, 3.236, 3.145], [12.683, 2.888, 4.592], [5.431, 2.884, 7.716], [14.196, 3.472, 0.433], [0.944, 13.357, 9.372], [13.0, 1.917, 9.238], [12.144, 12.555, 9.123], [1.686, 12.733, 5.893], [3.147, 11.989, 2.113], [0.272, 1.946, 6.168], [10.68, 0.719, 6.529], [13.952, 4.682, 2.967], [9.167, 13.898, 4.643], [1.777, 11.179, 13.212], [13.605, 13.121, 3.164], [10.459, 13.081, 0.494], [3.556, 0.903, 6.995], [0.015, 13.05, 11.998], [9.815, 12.532, 11.62], [3.843, 6.75, 7.286], [11.614, 11.402, 2.36], [12.329, 1.484, 0.683], [12.684, 13.417, 6.562], [6.556, 13.316, 9.501], [1.961, 10.943, 8.052], [1.042, 9.31, 1.724], [7.177, 2.016, 5.803], [8.044, 13.962, 1.589], [6.85, 10.493, 6.193], [0.202, 7.21, 5.185], [3.638, 10.818, 11.25], [12.657, 1.551, 11.999]]}}, "notes_on_the_results": {"known_limit": "A later test found that the cells of amorphous Ge₁₈Te₄₇S₃₅ have partly unmixed. On average, Te is 78% of the atoms in a cell's richer half and 23% in the other, where a random mix would give about 55% and 39%. The means over the cells may therefore depend on their size, and needn't be a uniform film's. "}, "run_times": ["melt and quench on a learned NEP in LAMMPS, and an anneal on PET-MAD-S 1.6, 6 runs (100 atoms): 788 to 1,086 s each on 4 vCPUs (AMD EPYC, Intel Xeon).", "r²SCAN+rVV10 relaxation in VASP, 6 runs (100 atoms): 1,037 to 2,011 s each on 16 vCPUs (AMD EPYC, Intel Xeon).", "r²SCAN response to a field in VASP, 2 runs (100 atoms): 2,385 to 6,433 s each on 16 vCPUs (AMD EPYC, Intel Xeon).", "r²SCAN+rVV10 force constants in VASP (100 atoms): 770 s on 16 vCPUs (Intel Xeon).", "r²SCAN+rVV10 elastic constants in VASP, 6 runs (100 atoms): 1,027 to 1,862 s each on 16 vCPUs (AMD EPYC, Intel Xeon).", "HSE06 levels in VASP, 4 runs (100 atoms): 206 to 277 s each on 16 vCPUs (AMD EPYC).", "r²SCAN optical spectrum in VASP, 4 runs (100 atoms): 693 to 864 s each on 16 vCPUs (AMD EPYC).", "r²SCAN response to a field in VASP, with no result, 2 runs: 126 to 176 s each on 16 vCPUs (AMD EPYC)."]}